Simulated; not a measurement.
{"guest": "H", "face": "Mo₃Si(110)", "about": "H in place of Mo, from the face inwards. That bears on whether it gathers at the face of a growing film of Mo3Si, or is buried in it. The face was cut from the crystal with a = 4.89 Å, with Si outermost.", "method": "Plane-wave PAW DFT in VASP 6.6.1, with its usual datasets at 450 eV. rev-vdW-DF2 made the structures, from the proposals of the learned potential PET-MAD. RPBE, BEEF-vdW and r²SCAN+rVV10 are single points on those, with all lengths scaled to each one's own lattice. The face is an ideal one, in a small cell with no other defect, and energies are electronic unless they say otherwise. The slab is Mo36Si16, 10.1 Å thick with its lowest 16 atoms held, in a cell of 0.68 nm² by 23.9 Å. Its k-mesh is 3×3 for structures and 4×4 shifted for energies, which are extrapolated from a Gaussian smearing of 0.2 eV, and have a dipole correction. The slab's runs have no spin, and each state was tested for a magnet from one start in rev-vdW-DF2. Against rev-vdW-DF2's, lengths are +0.8% in RPBE, +0.4% in BEEF-vdW, -0.2% in r²SCAN+rVV10. The guest is counted from ½ H2, in the gas, and the atom that it replaces from solid Mo, which needn't be in equilibrium with this compound.", "search": "One Mo atom was replaced in each of 4 of its planes. At each site, PET-MAD relaxed 32 starts up to 1.5 Å off the site, and DFT the lowest one or two that stayed within 2.4 Å of it and left the other atoms on theirs. Any structure in which whole planes of the film had slid was set aside, even if lower, since these values are for the unfaulted film. The guest may be lower between the atoms, on top of the face, or where a neighbour has filled the site, none of which is sought here, and nor is any barrier.", "known_errors": ["Our check against measurements, mostly quoted ones, had only lone atoms in pure metals, with no halogen and only two on a lattice site. It added the interstitials' zero-point energies. For the deepest H's energy against the enthalpy of solution in the bulk, in 14 cases (H), rev-vdW-DF2 was off by a mean 0.11 eV (24% of their mean size), and by 21% in the changes between them, which met our mark. The first figure is 42% in RPBE, 52% in BEEF-vdW and 23% in r²SCAN+rVV10. For the face's state against the deepest, beside the enthalpy of segregation, in 15 cases (C, S, Si and H), rev-vdW-DF2 was off by a mean 0.29 eV (23% of their mean size), and by 56% in the changes between them, which missed our mark. The first figure is 25% in RPBE, 25% in BEEF-vdW and 30% in r²SCAN+rVV10. Those on a lattice site were off by 0.70 eV (50%) and 0.75 eV (79%), against measurements that we had marked beforehand as weak.", "In random samples, the differences between a case's states and tops moved by a mean 0.01 eV (1% of their mean size) and at most 0.10 eV, in 174 cases, with two more k-points each way in rev-vdW-DF2. Lone atoms' formation energies then moved by a mean 0.01 eV (1% of their mean size) and at most 0.14 eV, in 171 cases. The Bader charges' grid wasn't tested.", "Our DFT code, a second code with its own datasets, differed on the energies between states and tops by a mean 0.02 eV (1% of their mean size) and at most 0.14 eV, in 122 cases, and in r²SCAN+rVV10 by a mean 0.02 eV (1% of their mean size) and at most 0.15 eV, in 122 cases. It didn't repeat the formation energies.", "On lattice sites, a larger slab moved those differences in rev-vdW-DF2 by a mean 0.11 eV (13% of their mean size) and at most 0.53 eV, in 18 cases, and the formation energies by a mean 0.09 eV (5% of their mean size) and at most 0.59 eV, in 20 cases.", "Between the atoms, a larger slab moved those differences in rev-vdW-DF2 by a mean 0.08 eV (4% of their mean size) and at most 0.37 eV, in 9 cases, and the formation energies by a mean 0.05 eV (4% of their mean size) and at most 0.20 eV, in 9 cases.", "With three times the starts, on the same potential, 1 of 119 states and 1 of 15 tops were new or over 0.05 eV lower."], "sites": [{"site_under_the_outermost_atoms_Å": 0.6, "the_guest_lies": "at the side of the vacancy, whose own cost these energies include", "formation_energy_eV": {"rev-vdW-DF2": 1.54, "RPBE": 1.7, "BEEF-vdW": 1.77, "r²SCAN+rVV10": 1.71, "range": "0.23 eV, 14% of their mean size", "signs": "agree"}, "energy_over_that_at_4.1_Å_eV": {"rev-vdW-DF2": -0.55, "RPBE": -0.43, "BEEF-vdW": -0.55, "r²SCAN+rVV10": -0.53, "range": "0.12 eV, 23% of their mean size", "signs": "agree"}, "in_rev-vdW-DF2": {"move_off_the_site_Å": 1.57, "height_over_the_clean_face's_outermost_atoms_Å": -0.47, "nearest_neighbours_Å": {"Mo": [1.87, 1.87]}, "bader_charge_e": -0.29, "largest_move_of_a_film_atom_Å": 0.07, "it_and_its_neighbours_Å": "H 0.00 0.00 -0.47; Mo 1.48 0.45 -1.53; Mo 0.07 -1.54 -1.53"}}, {"site_under_the_outermost_atoms_Å": 1.5, "the_guest_lies": "at the side of the vacancy, whose own cost these energies include", "formation_energy_eV": {"rev-vdW-DF2": 1.88, "RPBE": 1.97, "BEEF-vdW": 2.05, "r²SCAN+rVV10": 2.02, "range": "0.17 eV, 9% of their mean size", "signs": "agree"}, "energy_over_that_at_4.1_Å_eV": {"rev-vdW-DF2": -0.2, "RPBE": -0.16, "BEEF-vdW": -0.27, "r²SCAN+rVV10": -0.22, "range": "0.11 eV, 52% of their mean size", "signs": "agree"}, "in_rev-vdW-DF2": {"move_off_the_site_Å": 1.66, "height_over_the_clean_face's_outermost_atoms_Å": -0.37, "nearest_neighbours_Å": {"Mo": [1.86, 1.86]}, "bader_charge_e": -0.34, "largest_move_of_a_film_atom_Å": 0.19, "it_and_its_neighbours_Å": "H 0.00 0.00 -0.37; Mo 1.65 -0.83 -0.56; Mo 0.19 1.47 -1.49"}}, {"site_under_the_outermost_atoms_Å": 2.4, "the_guest_lies": "at the side of the vacancy, whose own cost these energies include", "formation_energy_eV": {"rev-vdW-DF2": 1.94, "RPBE": 2.01, "BEEF-vdW": 2.2, "r²SCAN+rVV10": 2.1, "range": "0.26 eV, 13% of their mean size", "signs": "agree"}, "energy_over_that_at_4.1_Å_eV": {"rev-vdW-DF2": -0.14, "RPBE": -0.11, "BEEF-vdW": -0.12, "r²SCAN+rVV10": -0.14, "range": "0.03 eV, 24% of their mean size", "signs": "agree"}, "in_rev-vdW-DF2": {"move_off_the_site_Å": 1.18, "height_over_the_clean_face's_outermost_atoms_Å": -1.72, "nearest_neighbours_Å": {"Mo": [1.83, 2.01, 2.08], "Si": [2.0]}, "bader_charge_e": -0.33, "largest_move_of_a_film_atom_Å": 0.5, "it_and_its_neighbours_Å": "H 0.00 0.00 -1.72; Mo 0.51 -1.42 -0.69; Si -1.58 0.01 -0.49; Mo 1.75 0.71 -2.42; Mo 0.32 1.75 -0.65"}}, {"site_under_the_outermost_atoms_Å": 4.1, "the_guest_lies": "at the side of the vacancy, whose own cost these energies include", "formation_energy_eV": {"rev-vdW-DF2": 2.08, "RPBE": 2.13, "BEEF-vdW": 2.32, "r²SCAN+rVV10": 2.24, "range": "0.24 eV, 11% of their mean size", "signs": "agree"}, "in_rev-vdW-DF2": {"move_off_the_site_Å": 1.35, "height_over_the_clean_face's_outermost_atoms_Å": -4.66, "nearest_neighbours_Å": {"Mo": [1.88, 1.89, 1.92]}, "bader_charge_e": -0.34, "largest_move_of_a_film_atom_Å": 0.3, "it_and_its_neighbours_Å": "H 0.00 0.00 -4.66; Mo -1.51 -0.28 -5.74; Mo 1.23 0.81 -5.84; Mo -0.21 1.82 -4.09"}}], "run_times": ["rev-vdW-DF2 single points on a crystal at several volumes in VASP, 2 runs (1 to 8 atoms): 353 to 710 s each on 16 vCPUs (AMD EPYC).", "RPBE single points on a crystal at several volumes in VASP, 2 runs (1 to 8 atoms): 25 to 120 s each on 16 vCPUs (AMD EPYC).", "BEEF-vdW single points on a crystal at several volumes in VASP, 2 runs (1 to 8 atoms): 420 to 517 s each on 16 vCPUs (AMD EPYC, Intel Xeon).", "r²SCAN+rVV10 single points on a crystal at several volumes in VASP, 2 runs (1 to 8 atoms): 94 to 455 s each on 16 vCPUs (AMD EPYC).", "a search with the learned potential PET-MAD, 5 runs (52 atoms): 41 to 73 s each on 16 vCPUs (AMD EPYC, Intel Xeon).", "rev-vdW-DF2 relaxation of a slab in VASP, with the learned potential PET-MAD choosing the steps, 11 runs (52 atoms): 652 to 1,558 s each on 16 vCPUs (AMD EPYC, Intel Xeon).", "rev-vdW-DF2 single point on a slab in VASP, with Bader's charges by critic2, 7 runs (52 atoms): 516 to 828 s each on 16 vCPUs (AMD EPYC, Intel Xeon).", "RPBE, BEEF-vdW and r²SCAN+rVV10 single points on a slab in VASP, 5 runs (52 atoms): 2,165 to 2,802 s each on 16 vCPUs (AMD EPYC, Intel Xeon).", "rev-vdW-DF2 test for spin in VASP, 5 runs (52 atoms): 1,137 to 1,972 s each on 16 vCPUs (AMD EPYC, Intel Xeon).", "rev-vdW-DF2 relaxation of a molecule, and its single points in four functionals, in VASP (2 atoms): 132 s on 16 vCPUs (AMD EPYC)."]}